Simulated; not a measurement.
{"formula": "SrGaNpO6", "space_group": "P-31c", "property": "spin–orbit splittings at the band edges", "method": {"name": "r²SCAN with spin–orbit coupling", "program": "dft", "known_error": "In our tests on 11 semiconductors with no atom heavier than tellurium, r²SCAN's split-off energies were typically 5% under the measured ones (in Carrier and Wei, arXiv:cond-mat/0403409), while its gaps are usually too narrow, and its spin splittings have had only one test against measurement (Sakano et al., arXiv:1205.3005)."}, "notes": ["The bands, and so the gap, were made self-consistent with spin–orbit coupling, with no atom moved.", "The crystal has an inversion, which with time reversal keeps every level twofold, so no band's spins are split.", "Coordinates of k are in the reciprocal axes of the conventional cell.", "The remaining notes are on the crystal's structure and ground state.", "Where empty 5f levels set the gap, that in r²SCAN can be far narrower than a hybrid functional's, and we haven't tested it against measurement.", "With spin–orbit coupling a gap in r²SCAN is usually too narrow, so it needn't be nearer the real one than the gap without."], "values": {"r²SCAN_gap_without_the_coupling_eV": 1.31, "r²SCAN_gap_with_the_coupling_eV": 1.07, "valence_top_at": "near k = (0.67, −0.33, 0.1)", "conduction_bottom_at": "Γ", "valence_spin_splitting_meV": 0, "valence_spin_splitting_coefficient_α_eV_Å": 0, "conduction_spin_splitting_meV": 0, "conduction_spin_splitting_coefficient_α_eV_Å": 0}, "structure": {"cell": {"a": 5.295, "c": 10.807}, "sites": [["Sr", "2b", 0, 0, 0], ["Ga", "2c", "1/3", "2/3", 0.25], ["Np", "2d", "2/3", "1/3", 0.25], ["O", "12i", 0.0037, 0.3722, 0.1481]], "relaxed_in": "r²SCAN", "starting_structure": "a calculated one from the Alexandria database"}, "ground_state": {"method": "r²SCAN", "program": "dft", "energy_above_hull_meV_per_atom": 146, "magnetic_order": "none"}, "notes_on_the_results": {"notes": ["Without the coupling, neither edge is a threefold level that lies clear of the other bands, so no split-off energy is given."]}, "run_times": {"this_property": ["r²SCAN+SOC single point with band energies (18 atoms, 48 k-points, with a search for the band edges over many further k-points): 2.7 min on 16 vCPUs (Intel Xeon)."]}}